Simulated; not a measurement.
{"formula": "RhPSe", "space_group": "Pbca", "property": "electric field gradients and quadrupole couplings", "method": {"name": "r²SCAN", "program": "dft", "known_error": "In our tests on 74 crystals, 83 quadrupole couplings of various elements lay typically 10% from the measured ones, and within 25% four times in five, though small ones can be far off."}, "notes": ["The gradients are for atoms at rest. Vzz is the tensor's principal value of largest size."], "values": {"sites": {"Rh": {"Vzz_1e21_V_per_m2": 2.47, "asymmetry": 0.6}, "P": {"Vzz_1e21_V_per_m2": 9.29, "asymmetry": 0.07, "Vzz_axis": "towards a neighbouring Se"}, "Se": {"Vzz_1e21_V_per_m2": 17.6, "asymmetry": 0.19}}}, "structure": {"cell": {"a": 5.832, "b": 5.898, "c": 11.746}, "sites": [["Rh", "8c", 0.0169, 0.1825, 0.1183], ["P", "8c", 0.1191, 0.6839, 0.5667], ["Se", "8c", 0.1152, 0.0812, 0.3255]], "relaxed_in": "r²SCAN", "starting_structure": "a guess, made by putting other elements into another crystal's structure, and relaxing or resizing it with learned potentials"}, "ground_state": {"method": "r²SCAN", "program": "dft", "energy_above_hull_meV_per_atom": 5, "magnetic_order": "none"}, "notes_on_the_results": {"notes": ["Among the atoms of P, Vzz lies along 4 different directions.", "By Löwdin's projections, P's p orbital along the axis of Vzz holds 0.91 electrons, and the two across it 1.21 each on average. These counts move charge from anions to cations, so they compare only between sites with like neighbours, and to about 0.03 electron. In our tests such counts followed large changes of a gradient, but not always those of about 10%.", "The remaining notes are on the crystal's structure and ground state.", "The crystal lies 5 meV per atom above another structure of this formula, one from Alexandria in space group Pca2_1.", "At its size, the gap in r²SCAN is typically 20 to 40% too narrow, by our tests, and can be under half the real one."]}, "run_times": {"this_property": ["r²SCAN single point with electric field gradients (24 atoms, 100 k-points): 10 s on 16 vCPUs (AMD EPYC).", "r²SCAN single point (24 atoms, 100 k-points): 18 s on 16 vCPUs (AMD EPYC).", "Together these used 7.5 vCPU-minutes."]}}